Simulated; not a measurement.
{"formula": "ScAl3", "space_group": "P6_3/mmc", "property": "surface energy and work function", "of": {"face": "(1 0 -1 1)", "terminations": ["Al, with Sc at 0.08 Å beneath it as cut", "2 Al, with ScAl3 at 0.33 Å beneath it as cut"]}, "method": {"name": "r²SCAN on a slab", "program": "dft", "known_error": "In our r²SCAN tests, work functions were 0.2 eV too low on average and up to 0.7 (37 faces of 16 crystals), and five elements' mean surface energies within 21% of measurement; compounds' are untested."}, "notes": ["The surface stress is rough: in our test on one face of a metal, it went from 0.8 to 1.9 N/m with the mesh and the thickness.", "The cut breaks 22.7 Al–Al (2.76 to 3.08 Å) and 22.7 Sc–Al (2.87 to 2.92 Å) bonds per nm², for the two new faces together.", "The slab's two sides differ, so its energy and stress are their means, and any pair of numbers is in the order of the terminations.", "The slab is bare and stoichiometric. A learned potential (PET-OMat) chose its cut and starting positions, from which r²SCAN relaxed it, with its middle held. A reconstruction may have been missed, and no other thickness was tried."], "values": {"mean_surface_energy_J_per_m2": 1.38, "work_function_eV": [4.06, 4.35], "mean_tensile_surface_stress_averaged_over_directions_N_per_m": 1.7, "outer_atoms_move_out_from_slab_middle_A": [{"Al": 0.01}, {"Al": 0.06}]}, "structure": {"cell": {"a": 5.834, "c": 9.281}, "sites": [["Sc", "2a", 0, 0, 0], ["Sc", "2c", "1/3", "2/3", 0.25], ["Al", "6g", 0.5, 0, 0], ["Al", "6h", 0.8242, 0.6484, 0.25]], "relaxed_in": "r²SCAN", "starting_structure": "a calculated one from the Alexandria database", "slab": {"atoms": 48, "thickness_A": 13.3, "surface_cell": {"a": 5.83, "b": 10.96, "gamma": 74.6}}}, "ground_state": {"method": "r²SCAN", "program": "dft", "energy_above_hull_meV_per_atom": 14, "magnetic_order": "none"}, "notes_on_the_results": {"notes": ["Another cut of this face gives 1.46 J/m², as the mean of its two sides.", "The remaining notes are on the crystal's structure and ground state.", "The crystal lies 14 meV per atom above another structure of this formula, one from the Materials Project in space group Pm-3m."]}, "run_times": {"this_property": ["The learned potential PET-OMat, first guess at the structure, which DFT may not use (16 atoms): 9 s on 4 vCPUs (AMD EPYC).", "The learned potential PET-OMat, screening and relaxations of candidate slabs, 3 runs (at most 112 atoms): from 63 s (1 face) to 3.3 min (12 faces) on 16 vCPUs (AMD EPYC), summing to 5.6 min.", "r²SCAN relaxation in a fixed cell, 5 runs (cell with vacuum): from 28 s (32 atoms, 49 k-points, 6 steps) to 2.6 min (96 atoms, 14 k-points, 5 steps) on 16 vCPUs (AMD EPYC), summing to 7.0 min.", "r²SCAN single point, 10 runs: from 7 s (16 atoms, 700 k-points) to 2.4 min (96 atoms, 30 k-points, cell with vacuum) on 16 vCPUs (AMD EPYC), summing to 9.4 min.", "Together these used 5.9 vCPU-hours.", "These runs were for 5 cuts of its faces together."]}}